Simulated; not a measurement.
{"formula": "HoFeO3", "space_group": "Pnma", "property": "the electronic and static permittivities, Born charges and optical vibrations at Γ", "method": {"name": "the dielectric response, starting from the crystal as relaxed in PBE+D3", "program": "our DFT code", "run_in": "PBE+D3", "as_run": ["Our DFT code calculated the response to a field and the vibrations at Γ by perturbation theory in PBE+D3, for the relaxed crystal, in its magnetic order."], "by_quantity": ["birefringence: PBE+D3, of the electrons alone, at long wavelengths; in size", "refractive index: PBE+D3, of the electrons alone, at long wavelengths"], "in_general": "Perturbation theory gives the electronic permittivity and, except in most magnets, the Born charges. Where it can't take the ground state's functional, another stands in. Harmonic vibrations give the ions' part. Against measurements, r²SCAN's electronic permittivity was typically 5% off (HSE06's 2%), at worst 31% high or 66% low, and the top frequency 3%. Across 120 crystals, r²SCAN's static permittivity was typically 4% off below 20, and 21% above. Our DFT code gives the electrons' response and force constants. A repeat uses VASP. Our own scripts take slopes where runs give only forces or Berry phases, impose symmetry and sum rules, find the modes, and apply Gonze and Lee's formulas.", "caveats": ["In our tests r²SCAN's ε∞ was 7% above measurement in GaAs, but 29% in Cu₂O, whose band edge has d states.", "Our PAW files hold the 4f electrons of Ho in the core, as those of a trivalent ion, so its 4f moments and levels are left out unless a method treats that shell by name."]}, "notes": ["Our DFT code calculated the response to a field and the vibrations at Γ by perturbation theory in PBE+D3, for the relaxed crystal, in its magnetic order."], "caution": "Some of these results are doubtful; see the notes after them.", "structure": {"cell": {"a": 5.622, "b": 7.563, "c": 5.226}, "sites": [["Ho", "4c", 0.0748, 0.25, 0.4783], ["Fe", "4a", 0, 0, 0], ["O", "4c", 0.4589, 0.25, 0.6163], ["O", "8d", 0.1927, 0.5589, 0.6906]], "relaxed_in": "PBE+D3", "starting_structure": "a measured one from the Crystallography Open Database"}, "values": {"electronic_permittivity": 12.5, "static_permittivity": 49.9, "refractive_index": 3.536, "birefringence": 0.251, "lowest_optical_vibration_at_Γ_in_cm⁻¹": 67, "highest_vibration_at_Γ_without_the_longitudinal_shift_in_cm⁻¹": 559, "highest_vibration_at_Γ_with_the_longitudinal_shift_in_cm⁻¹": 559}, "notes_on_the_results": {"notes": ["Electronic permittivity ε∞, with the ions held: 13.22 along a, 12.82 along b and 11.46 along c, with a mean of 12.50. Well below the gap and above the vibrations, the mean gives a refractive index of 3.536, and the birefringence is 0.251. In PBE+D3, whose gaps are usually too narrow, the least direct gap is only 0.52 eV, so the index and the figures that follow from it may be too large. In our tests r²SCAN's ε∞ was 7% above measurement in GaAs, but 29% in Cu₂O, whose band edge has d states.", "Born charges in e, as means over directions: Ho +3.87 (principal values +3.61, +3.71 and +4.30), Fe +5.12, O1 −3.01 (principal values −3.92, −2.96 and −2.14), O2 −2.99 (principal values −4.03, −2.57 and −2.38).", "Static permittivity, with the ions free and the cell held: 52.0 along a, 53.5 along b and 44.1 along c, with a mean of 49.9. Of the 37.4 that the ions add to the mean, 6.37 comes from the vibration at 201 cm⁻¹ (kinetic energy 59% Fe and 37% O), 5.86 from that at 146 cm⁻¹ (52% O and 43% Fe) and 5.83 from that at 214 cm⁻¹ (66% O, 21% Fe and 13% Ho). The lowest vibration that adds 0.1 or more is at 95 cm⁻¹ (74% Ho and 23% Fe), and adds 0.26. The polar vibrations' mean frequency, weighted by what each adds and taken over inverse squares, is 195 cm⁻¹.", "Optical vibrations at Γ, without the longitudinal shift, run from 67 to 559 cm⁻¹, and number 57. The lowest one's kinetic energy is 77% Ho and 13% O, and the highest one's 100% O. With the field that a long polar wave brings, the polar vibrations reach 557 cm⁻¹ at most, so the highest frequency is still the 559 of one that isn't polar."], "on_the_method": {"caveats": ["In PBE+D3, whose gaps are usually too narrow, the least direct gap is only 0.52 eV, so the index and the figures that follow from it may be too large."]}}, "run_times": {"this_calculation": ["Our DFT code, PBE+D3 DFPT Γ-point phonons, permittivity and Born charges with their ground state (20 atoms, 180 k-points, 1,152-point k-mesh for the field's response in a reduced basis, spin-polarised): 26 min on 32 vCPUs (Intel Xeon)."]}}